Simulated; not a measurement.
{"property": "adsorption energy", "adsorbate": "SiMe3Cl", "adsorbate_name": "chlorotrimethylsilane", "adsorbate_formula": "C3H9ClSi", "surface": "TiN(111), with a full layer of O in the places of the next N, and H on one O in three", "series": ["Adsorption of trimethylsilyl compounds, Me3SiX, on TiN(111), with a full layer of O in the places of the next N, and H on one O in three, changing the group X", "Adsorption of the methylchlorosilanes on TiN(111), with a full layer of O in the places of the next N, and H on one O in three, changing the number of Cl", "Adsorption of SiMe3Cl on the metals, nitrides and oxides that meet in selective deposition, changing the surface", "Adsorption of SiMe3Cl on TiN(111), changing how the surface is ended"], "definition": "The energy of the slab with one adsorbate, less those of the relaxed clean slab and the free adsorbate, so that a negative one means binding. It has no zero-point, thermal or spin–orbit term.", "method": "Plane-wave PAW DFT, with a dipole correction and Gaussian smearing of 0.2 eV, extrapolated to none. r²SCAN+rVV10 relaxed the slabs at a cutoff of 570 eV with a shifted 2×2 mesh, and their energies are single points with a shifted 3×3 mesh. rev-vdW-DF2 and vdW-DF2 each relaxed the lowest structure and its references again, with no search of its own (so a looser form may be lower in it) and with the slab scaled to its own lattice, at 510 eV (570 for vdW-DF2). The free adsorbate is in a box, at Γ with 0.01 eV of smearing, relaxed from a conformer that the learned potential OrbMol chose. The DFT code's cutoffs are the middle of a smooth edge, and its single points have its search for lower electronic states. The slab's runs have no spin.", "slab": "The slab was cut from the bulk crystal, with 7 atomic layers, of which 4 are Ti. The lowest 3 are held at the bulk's places. A held layer of O covers its back. Its cell has 48 Ti, 36 N, 24 O and 4 H, and one adsorbate on one side, which is 1.08 per nm².", "search": "The learned potential PET-MAD with D3 and another learned potential proposed poses from 240 starts and 48 further moves. DFT took a few steps in 10 trials, and went on to relax 4. The search was for the whole molecule, and didn't look for its reactions, whose products may lie much lower. Starts were put in contact, so a barrier may lie between the gas and a structure here.", "known_errors": "This sort of face wasn't checked against measurements. On others r²SCAN+rVV10 mostly bound small adsorbates too strongly, with mean errors of 23% for atoms, radicals and CO on bare metals, 31% for other molecules there and 41% on bare conducting compounds. Against the RPA on its own structures, on Cu, Ru, Mo and TiN, r²SCAN+rVV10 bound molecules more strongly by 0.42 eV on average (44%, in 38 cases), and atoms and radicals by 0.45 eV (12%, in 17). rev-vdW-DF2 did so by 21% and 13%. In 70 random cases, two searches that were at least as thorough as this one differed by over 0.05 eV in five (by up to 1.2 eV, or about 50%), and in a sixth only one of them found a minimum with the molecule whole. So a lower structure is missed in a few per cent or more. In 25 cases, 1.3 to 2 times the area moved the energy by 0.02 eV on average (1%), and 0.19 at most. On ten metallic faces two more held layers moved CO's and O's energies by 0.06 eV on average (2%), and by 0.13 at most.", "notes": ["The full, ordered layer is an idealised ending."], "adsorption_energy_eV": {"r²SCAN+rVV10": -0.61, "rev-vdW-DF2": -0.56, "vdW-DF2": -0.57}, "agreement": "The 3 functionals agree on the sign. They span 0.05 eV, or 8% of r²SCAN+rVV10's value.", "log10_of_the_desorption_rate_per_s": {"about": "Only an estimate, which takes the binding energy for the barrier. Its prefactor of 1e16 per second is assumed, and could be off by two or three powers of ten. Each 0.1 eV of error in the energy is about another, and r²SCAN+rVV10 mostly binds too strongly, so the true rate is probably higher, and may lie outside the range. A reaction may come first.", "150 °C": {"r²SCAN+rVV10": 9, "range_over_the_functionals": [9, 9]}, "300 °C": {"r²SCAN+rVV10": 11, "range_over_the_functionals": [11, 11]}}, "in_r²SCAN+rVV10": {"geometry": {"about": "A bond here is a distance within 0.4 Å of the sum of two covalent radii, or 0.3 Å with H.", "binding": "No atom of it is within bonding distance of the surface. It accepts 1 hydrogen bond.", "hydrogen_bonds_ang": [{"surface O–H···Cl": 2.25}], "height_of_its_lowest_C_over_the_outermost_O_ang": 2.95, "its_most_changed_bonds_free_and_adsorbed_ang": {"Si–Cl": [[2.081, 2.105]]}, "largest_move_in_the_slab_but_for_H_ang": {"Ti": 0.02}, "shortest_distance_to_its_periodic_images_ang": 5.48}, "parts_of_the_energy_eV": {"straining_the_slab": 0.01, "straining_the_adsorbate": 0.02, "between_its_periodic_images_without_the_slab": -0.01, "joining_the_two_in_those_shapes": -0.63}, "rVV10's_term_within_the_whole_eV": -0.34, "bader_charges_e": {"net_on_the_adsorbate's_atoms": 0.03, "at_its_closest_bonds_before_and_after": {"surface H (which had bonds to 1 O)": [0.61, 0.62], "adsorbate Cl (which had bonds to 1 Si)": [-0.81, -0.79]}}, "dipole_of_the_free_adsorbate_debye": 2.26, "work_function_clean_and_covered_eV": [3.53, 3.24], "d_band_centre_of_the_clean_site_from_the_fermi_level_eV": {"Ti": 0.76}, "other_relaxed_structures": [{"binding": "No atom of it is within bonding distance of the surface. It accepts 2 hydrogen bonds. Within the slab 1 O–H bond opened and 1 O–H bond formed.", "energy_from_the_same_zero_eV": -0.56}, {"binding": "No atom of it is within bonding distance of the surface, and it has no ordinary hydrogen bond.", "energy_from_the_same_zero_eV": -0.52}], "structure": {"about": "In Å, from the slab's nearest atom, with z along the outward normal.", "cell_ang": [[10.347, 0.0, 0.0], [-5.174, 8.961, 0.0], [0.0, 0.0, 31.0]], "adsorbate": ["Si 3.21 1.10 2.68", "C 3.09 1.13 4.54", "H 2.19 1.68 4.84", "H 3.03 0.13 4.95", "H 3.95 1.63 4.98", "C 1.79 0.17 1.92", "H 0.89 0.78 1.98", "H 2.02 -0.04 0.87", "H 1.61 -0.78 2.43", "C 3.41 2.80 1.97", "H 3.75 2.73 0.93", "H 2.45 3.32 2.01", "H 4.15 3.38 2.53", "Cl 4.96 0.03 2.24"], "nearest_atoms_of_the_slab": ["H 0.00 0.00 0.00", "H 5.15 0.01 0.00", "H 2.61 4.48 0.00", "O 5.17 3.00 -1.07", "O 2.58 -1.47 -1.07", "O 2.59 1.51 -1.07", "O 0.00 0.02 -0.96", "O 2.59 4.50 -0.96", "Ti 3.49 2.94 -2.11", "O 5.17 0.02 -0.97", "Ti 3.38 0.02 -2.10", "Ti 0.90 -1.54 -2.10", "Ti 0.90 1.59 -2.09", "O 0.00 3.00 -1.07"]}}, "as_the_other_functionals_relaxed_it": {"rev-vdW-DF2": {"lattice_longer_by_percent": 0.1, "distance_from_its_H_to_Ti_ang": 3.12}, "vdW-DF2": {"lattice_longer_by_percent": 2.5, "distance_from_its_H_to_Ti_ang": 3.19}}, "orbital_levels_from_the_vacuum_eV": {"about": "An empty level within 1.2 eV of the vacuum is left out.", "r²SCAN+rVV10": {"free_adsorbate": {"highest_filled": -7.3}}}, "runs_below": "They are those on the slab with its adsorbate, and any that ran out of memory. The references' had like inputs, and are left out with their warnings. The first steps were stopped after six on purpose, which the DFT code can call a failure.", "run_times": ["relaxations with a learned potential, and not DFT (126 atoms): 60 s on one shared H100.", "search for poses with the learned potential PET-MAD-S 1.6.0 and D3 (126 atoms): 1,009 s on 16 vCPUs (AMD EPYC).", "r²SCAN+rVV10 first steps from several poses in the DFT code, 3 runs (126 atoms): 550 to 2,811 s each on 8 vCPUs (AMD EPYC, Intel Xeon).", "r²SCAN+rVV10 relaxation, 3 runs (126 atoms): 74 to 540 s each on 8 vCPUs (AMD EPYC).", "run in the DFT code that needed more memory, 2 runs: 444 to 1,104 s each on 8 vCPUs (AMD EPYC, Intel Xeon).", "r²SCAN+rVV10 single point (126 atoms): 321 s on 16 vCPUs (AMD EPYC).", "r²SCAN+rVV10 single point, 2 runs (126 atoms): 496 to 942 s each on 8 vCPUs (AMD EPYC, Intel Xeon).", "rev-vdW-DF2 relaxation (126 atoms): 334 s on 8 vCPUs (AMD EPYC).", "rev-vdW-DF2 single point (126 atoms): 142 s on 8 vCPUs (AMD EPYC).", "vdW-DF2 relaxation (126 atoms): 488 s on 8 vCPUs (AMD EPYC).", "vdW-DF2 single point (126 atoms): 121 s on 16 vCPUs (AMD EPYC)."]}